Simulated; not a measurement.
{"formula": "SrRuGa4", "space_group": "Pmma", "property": "Mössbauer parameters", "of": {"nucleus": "99Ru"}, "method": {"name": "r²SCAN", "program": "dft", "known_error": "In our tests its isomer shifts missed 11 measured ones by 0.06 mm/s on average, of a range of 1.9."}, "notes": ["The parameters are for atoms at rest. Velocities are for the γ ray of 89.4 keV. The coupling is eQVzz, for the excited level's tabulated quadrupole moment Q of +231 mb (Stone, IAEA, INDC(NDS)-0833, 2021).", "The isomer shift is against Ru metal, from the density at the nucleus by a straight line that is fitted to the measured shifts of 11 sites. Four of those are complex ions, which we calculated in salts of our own choice. We haven't compared this nucleus's calculated couplings with measured ones."], "caution": "Some of these results are doubtful; see the notes after them.", "structure": {"cell": {"a": 7.756, "b": 4.142, "c": 7.337}, "sites": [["Sr", "2e", 0.25, 0, 0.3783], ["Ru", "2e", 0.25, 0, 0.8142], ["Ga", "2a", 0, 0, 0], ["Ga", "2f", 0.25, 0.5, 0.0485], ["Ga", "4j", 0.0729, 0.5, 0.7056]], "relaxed_in": "r²SCAN", "starting_structure": "a calculated one from the Alexandria database"}, "values": {"sites": {"Ru": {"isomer_shift_mm_per_s": -0.35, "quadrupole_coupling_mm_per_s": 0.04}}}, "ground_state": {"method": "r²SCAN", "program": "dft", "energy_above_hull_meV_per_atom": 99, "magnetic_order": "none"}, "notes_on_the_results": {"notes": ["At Ru, a coarser mesh of k-points changes the quadrupole coupling by 0.03 mm/s.", "So its gradient, in 10²¹ V/m², isn't given as a value: Vzz = +0.57 along b and η = 0.19.", "By Löwdin's projections, Ru's d orbitals hold 7.54 electrons, and dxy + dx²−y² − (dxz + dyz)/2 − dz² is 0.00, with z along the axis of Vzz. These counts move charge from anions to cations, so they compare only between sites with like neighbours, and to about 0.03 electron. A positive imbalance makes Vzz more positive, but uneven p orbitals, which aren't counted, often outweigh it."]}, "run_times": {"this_property": ["r²SCAN single point with electric field gradients (12 atoms, 792 k-points): 18 s on 16 vCPUs (AMD EPYC).", "r²SCAN single point with electric field gradients (12 atoms, 360 k-points): 43 s on 4 vCPUs (Intel Xeon).", "r²SCAN single point (12 atoms, 360 k-points): 68 s on 4 vCPUs (Intel Xeon).", "Together these used 12 vCPU-minutes."]}}